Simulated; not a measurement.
{"formula": "Y2RhCu", "space_group": "P2_1/m", "property": "optical response and colour of a metal", "method": {"name": "r²SCAN", "program": "dft", "known_error": "In our tests on 21 metals, its reflectance near 633 nm missed the measured one by 4 percentage points in the median, but by 19 to 28 in copper, TiN and AuAl₂, and in an earlier test by 38 in VN."}, "notes": ["The spectrum is that of independent particles, without local fields or spin–orbit coupling. The free electrons' damping isn't calculated, but taken as 0.1 eV. The transitions between bands are smeared by 0.1 eV, and their lifetimes, which would smooth peaks and dips, are left out.", "A reflectance is a flat surface's at normal incidence, and the colour is that of its mirror reflection in daylight. They and ε are means over polarisations. The film is free-standing and has that mean ε, and the sunlight is AM1.5G. The sphere is far smaller than the wavelength, and a value for a range is a mean over photon energy.", "r²SCAN puts the filled d bands of Cu too high, so any transitions from them begin too low, in a true metal by some tenths of an eV.", "The lowest plasmon is taken as the first energy at which ε₁ rises through zero with an ε₂ under 2, or under 5 if that zero is sharp. The strongest peak of energy loss can lie far higher. Over 8 eV ε₁ often grazes zero, so the plasmon can be many eV wide, and another zero could have counted. Its energy hasn't been tested against measurement."], "caution": "The crystal's structure or ground state is in some doubt; see the notes after the results.", "values": {"unscreened_plasma_energy_of_free_electrons_eV": 3.89, "least_unscreened_plasma_energy_over_polarisations_eV": 3.05, "polarisation_of_plasmon_and_onset": "in the direction in which the crystal conducts best", "lowest_plasmon_eV": 12.52, "interband_onset_eV": null, "reflectance_percent": {"450 nm": 52, "550 nm": 50, "633 nm": 52, "650 nm": 52}, "permittivity_at_633_nm": {"ε1": -0.07, "ε2": 18}, "interband_ε2": {"0.5 eV": 49, "0.75 eV": 34, "1 eV": 29, "1.25 eV": 27, "1.5 eV": 20, "2 eV": 18, "3 eV": 13, "5 eV": 5.7}, "plasmonic_quality_−ε1/ε2_at_633_nm": 0.0, "colour_CIELAB": {"L*": 77, "a*": 1, "b*": 0, "C*": 1}, "sunlight_absorbed_by_an_opaque_piece_percent": 42, "daylight_through_a_10_nm_film_percent": 27, "width_of_hyperbolic_range_eV": 0.0, "absorption_of_a_small_sphere_in_water_um2_per_um3": {"400 to 700 nm": 17, "700 to 1350 nm": 6.4}, "mean_interband_ε2_from_800_to_2500_nm": 30}, "structure": {"cell": {"a": 5.585, "b": 4.275, "c": 7.643, "beta": 110.32}, "sites": [["Y", "2e", 0.2184, 0.25, 0.4347], ["Y", "2e", 0.2256, 0.25, 0.9276], ["Rh", "2e", 0.6529, 0.25, 0.2855], ["Cu", "2e", 0.6505, 0.25, 0.7886]], "relaxed_in": "r²SCAN", "starting_structure": "a calculated one from the Open Quantum Materials Database"}, "ground_state": {"method": "r²SCAN", "program": "dft", "energy_above_hull_meV_per_atom": 0, "magnetic_order": "none"}, "notes_on_the_results": {"notes": ["The free electrons' plasma energy is 3.89 eV (4.6 along b, 3.9 at 7° from c and 3.1 nearly perpendicular to the bc plane). The plasmon is given for light polarised in the direction in which the crystal conducts best. With the transitions between bands, the lowest plasmon lies at 12.52 eV, where that polarisation's ε₁ rises through zero and ε₂, with the free electrons' part, is 0.89.", "For light polarised in the direction in which the crystal conducts best, the ε₂ of the transitions between bands is already over 1 at 0.3 eV, the lowest energy that is looked at, so no onset is given. A clear window, in which it stays under 1 just above the plasmon, is looked for only where the plasmon lies under 5 eV.", "At 633 nm, by axis, ε is −2.0 + 20i along b, −1.2 + 17i at 8° from a and 3.1 + 18i nearly perpendicular to the ab plane. Depending on the polarisation, the reflectance runs from 50 to 55%, a contrast of 6 points by the unrounded values.", "The absorption of a small sphere of it in water has no strong, clear peak between 0.5 and 5 eV, but rises to 93 μm² per μm³ by 5 eV. The sphere's plasmon needs ε₁ near −3.5 and a small ε₂.", "From 1.74 eV to 2.51 eV, ε₁ is negative for one polarisation and positive for another, and that is the widest of several such stretches. But to count as hyperbolic it has to be larger in size than ε₂ in both, and no such range is 0.05 eV wide. Within that stretch it comes nearest at 2.32 eV, where ε is −2.6 + 16i along b and 2.1 + 16i at 33° from a.", "The remaining notes are on the crystal's structure and ground state.", "Learned potentials relaxed some other structures of this formula and put them higher, and DFT didn't calculate them, so one may still be lower."]}, "run_times": {"this_property": ["r²SCAN single point with independent-particle optics (8 atoms, 350 k-points, 79 empty bands): 49 min on 4 vCPUs (AMD EPYC)."]}}